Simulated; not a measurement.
{"formula": "MgHf2Pt3", "space_group": "Imma", "property": "plasma frequency and Fermi velocity", "method": {"name": "r²SCAN", "program": "The DFT code and BoltzTraP2 26.3.1", "known_error": "In our tests on 28 metals, its plasma frequencies missed the measured ones by 13% in the median and were mostly too high, most of all in the magnets Fe and FeSn, at 1.7 and 2.6 times the measured."}, "notes": ["BoltzTraP2 interpolated the bands from 1173 irreducible k-points. The sums over the Fermi surface are at 300 K, without spin–orbit coupling. The plasma frequency is Drude's, unscreened. All electrons are taken to have one mean free path λ, which isn't calculated. Correlations that make electrons heavier are left out."], "values": {"plasma_frequency_eV": 4.52, "rms_fermi_velocity_1e5_m_per_s": 5.06, "resistivity_times_mean_free_path_1e-16_ohm_m2": 13.3, "lowest_plasma_frequency_eV": 3.77, "highest_plasma_frequency_eV": 5.1, "resistivity_times_mean_free_path_along_best_axis_1e-16_ohm_m2": 10.2, "resistivity_times_mean_free_path_along_worst_axis_1e-16_ohm_m2": 18.3}, "structure": {"cell": {"a": 4.615, "b": 6.763, "c": 13.796}, "sites": [["Mg", "4e", 0, 0.25, 0.1761], ["Hf", "4e", 0, 0.25, 0.4889], ["Hf", "4e", 0, 0.25, 0.8347], ["Pt", "4a", 0, 0, 0], ["Pt", "8h", 0, 0.0291, 0.6574]], "relaxed_in": "r²SCAN", "starting_structure": "a calculated one from the Alexandria database"}, "ground_state": {"method": "r²SCAN", "program": "dft", "energy_above_hull_meV_per_atom": 78, "magnetic_order": "none"}, "notes_on_the_results": {"notes": ["The plasma frequency is 5.10 eV along b, 4.60 along a and 3.77 along c, with a root mean square of 4.52. On their own k-mesh, these sums have 0.55 states per eV and atom at the Fermi level.", "The resistivity times λ is 10.2 × 10⁻¹⁶ Ω m² along b, 13.6 along a and 18.3 along c, with a harmonic mean of 13.3."]}, "run_times": {"this_property": ["r²SCAN single point with band energies, 8 runs (12 atoms, 192 k-points): from 14 s (bands at 65 k-points) to 46 s (bands at 587 k-points) on 16 vCPUs (Intel Xeon), summing to 4.1 min.", "BoltzTraP2, band interpolation and Boltzmann transport, 4 runs (12 atoms, 6 bands): from 4 s (65 irreducible k-points) to 10 s (1,173 irreducible k-points) on 4 vCPUs (Intel Xeon), summing to 26 s.", "Together these used 67 vCPU-minutes."]}}